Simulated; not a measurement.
{"formula": "CdInPSe", "space_group": "R3m", "property": "orbital make-up of the electronic states", "method": {"name": "r²SCAN+rVV10, with Löwdin's projections of the states", "program": "our DFT code", "known_error": "In our tests on 61 crystals, our DFT code and VASP agreed within 0.05 eV on a centre and 1 point on a share nine times in ten, but another choice of orbitals often changes a share by 10 to 60% of itself, and typically moves a centre by 0.1 eV, or by 0.3 for an early metal's d and 0.7 for a metal's p."}, "notes": ["Our DFT code projects the states on free atoms' orbitals, made orthogonal by Löwdin's method, and our own script averages over energy, so counts and shares are approximate.", "A shell's centre is the mean energy of the middle 80% of its filled states, over all its element's atoms, and its marks are the means around their 10% and 90% points. Its count includes its share of the bonds, so a formally empty shell has one too.", "In our tests against measurement (in arXiv:1505.05245 and arXiv:2007.11150), r²SCAN put the d states of Zn and Cd 1.6 to 3.2 eV too high.", "Energies are from the valence-band top, and states are counted down to −17 eV. A shell may have gaps between its marks, so its centre is a mean and needn't be a level. Weight in a distant band can pull a mark far out, and the centre too.", "The shares of the highest filled and the lowest empty state are means over any states that are degenerate with them. Those within 0.3 eV can differ, since a flatter band nearby can outweigh that state.", "These states are calculated without spin–orbit coupling, which would split In 5p and Se 4p."], "caution": "Some of these results are doubtful; see the notes after them.", "structure": {"cell": {"a": 4.211, "c": 20.956}, "sites": [["Cd", "3a", 0, 0, 0], ["In", "3a", 0, 0, 0.4902], ["P", "3a", 0, 0, 0.1206], ["Se", "3a", 0, 0, 0.6164]], "relaxed_in": "r²SCAN+rVV10", "starting_structure": "a calculated one, made by putting other elements into a structure from the Materials Project or the Crystallography Open Database and relaxing it with the learned potential PET-OMat"}, "values": {"filled_shells": {"Cd 4d": {"electrons_per_atom": 10.0, "centre_eV": -8.07, "lower_mark_eV": -8.3, "upper_mark_eV": -7.8}, "In 5s": {"electrons_per_atom": 1.0, "centre_eV": -5.91, "lower_mark_eV": -10.9, "upper_mark_eV": -3.1}, "In 5p": {"electrons_per_atom": 1.7, "centre_eV": null, "lower_mark_eV": null, "upper_mark_eV": -1.2}, "P 3p": {"electrons_per_atom": 4.0, "centre_eV": -2.18, "lower_mark_eV": -5.3, "upper_mark_eV": -0.7}, "Se 4p": {"electrons_per_atom": 5.0, "centre_eV": -2.34, "lower_mark_eV": -5.0, "upper_mark_eV": -0.8}}, "shares_within_0.3_eV_of_the_valence_band_top_percent": {"P 3p": 51, "Se 4p": 38, "In 5p": 5, "Cd 4d": 3, "the rest": 3}, "shares_within_0.3_eV_of_the_conduction_band_bottom_percent": {"In 5s": 30, "P 3p": 7, "Se 4p": 4, "In 5p": 1, "the rest": 57}, "shares_of_the_highest_filled_state_percent": {"P 3p": 55, "Se 4p": 35, "In 5p": 6, "Cd 4d": 2, "the rest": 2}, "shares_of_the_lowest_empty_state_percent": {"In 5s": 34, "the rest": 65}}, "ground_state": {"method": "r²SCAN+rVV10", "program": "our DFT code", "energy_above_hull_meV_per_atom": 18, "magnetic_order": "none"}, "notes_on_the_results": {"notes": ["Part of In 5p lies far down, among the s bands, which pull its lower mark down to −11.0 eV, and can pull its centre too, which comes out at −4.44 eV, so neither is given as a value.", "At the conduction-band bottom the band is so light that few k-points lie near it, so the shares within 0.3 eV of it may be off by 10 points.", "The rest of the states lies in shells that aren't named, such as most elements' outer s, or in no orbital, as between the atoms. At the conduction-band bottom it is so large that the named shells are a poor description. Most metals' empty p shells aren't projected on, so their neighbours' counts and shares take in part of that weight.", "The remaining notes are on the crystal's structure and ground state.", "At its size, the gap in r²SCAN+rVV10 is typically 20 to 40% too narrow, by our tests, and can be under half the real one."]}, "run_times": {"this_property": ["Our DFT code, r²SCAN+rVV10 single point with density of states (4 atoms, 8×8×8 k-mesh, 16×16×16 k-mesh for the density of states): 16 s on 16 vCPUs (AMD EPYC)."]}}